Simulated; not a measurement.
{"formula": "MgRuGa", "space_group": "Pmmm", "property": "magnetic ground state among collinear orders", "method": {"name": "r²SCAN", "program": "dft", "known_error": "On metals with no moment on V to Ni or in an f shell in our tests, it told rightly whether a magnet has a net moment or is an antiferromagnet in 4 of 7, gave moments to 7 of 18 that have no magnetic order, and made weak magnets' moments several times too large. Its competing phases and elements may have used any of our builds. Put on one zero, their energies agreed within 0.13 meV per atom in nine of ten, but about one magnetic run in fifty ended in another state."}, "notes": ["The moments are spins alone, and a site's is that within a sphere whose radius is about 0.4 of its atom's shortest bond.", "r²SCAN can give a metal moments that are too large, or that the real one lacks, and can choose the wrong order."], "caution": "Some of these results are doubtful; see the notes after them.", "values": {"magnetic_order": "antiferromagnetic", "kind_of_order_is_decided_in_this_method": false, "net_moment_μB_per_formula_unit": 0.0, "site_moments_μB": {"Ru": [0.36, -0.36]}, "list_of_orders": [{"order": "the ground state's order (spins opposed in all of the Ru–Ru pairs at 4.08 Å and none at 4.62 Å)", "energy_meV_per_magnetic_atom": -5.5}, {"order": "parallel spins", "energy_meV_per_magnetic_atom": 0}, {"order": "spins opposed in none of the Ru–Ru pairs at 4.08 Å and all at 4.62 Å", "energy_meV_per_magnetic_atom": 3.3}, {"order": "spins opposed in all of the Ru–Ru pairs at 4.08 Å and all at 4.62 Å", "energy_meV_per_magnetic_atom": 15.8}]}, "structure": {"cell": {"a": 2.893, "b": 4.083, "c": 4.625}, "sites": [["Mg", "1a", 0, 0, 0], ["Ru", "1d", 0.5, 0, 0.5], ["Ga", "1g", 0, 0.5, 0.5]], "relaxed_in": "r²SCAN", "starting_structure": "a calculated one from the Alexandria database"}, "ground_state": {"method": "r²SCAN", "program": "dft", "energy_above_hull_meV_per_atom": 43}, "notes_on_the_results": {"notes": ["By their coarse meshes of k-points, the list's energies can be several meV off.", "Another structure of this formula, one from OQMD in space group Cmcm, lies 14 meV per atom below the crystal.", "The magnetic order is undecided, since the lowest states are too close to rank with confidence. One of them has a net moment of 0.3 μB per formula unit, and the values are for another. Spins are parallel out to 2.89 Å, and opposed in all of the Ru–Ru pairs at 4.08 Å and in none at 4.63 Å. The spins form alternating (010) layers, 4.1 Å apart.", "This is the lowest state found from ten collinear starts. The list's distances and energies, per Ru, are from rougher runs with fewer k-points, on the structure relaxed from parallel spins. With the two compared states relaxed and with the full k-points, this state lies 3.5 meV per Ru below parallel spins. The list leaves out the state without moments, which lies at +27.", "The ground state leaves out spin–orbit coupling, which is strong on Ru, and can change or remove the moments, and with them the order and any gap."]}}